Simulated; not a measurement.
{"material": "amorphous Si₀.₇Zr₀.₃O₁.₄₅N₀.₃₆ on InP", "family": "amorphous insulators on silicon, germanium and other cubic channels", "design": {"channel": "InP", "host": "Si", "guest": "Zr", "share": 0.3, "nitrogen": 0.2}, "what": "one periodic stack of amorphous Si₀.₇Zr₀.₃O₁.₄₅N₀.₃₆ and InP(001), with two interfaces", "formula": "In48Zr17N22O91P40Si39", "method": "A stack is periodic, with two abrupt interfaces on InP(001), and has no native oxide, interlayer, hydrogen or fixed charge. Both of the channel's faces end in In. The insulator has just enough extra anions to take the electrons of the faces' cut bonds. The insulator was melted and quenched between the faces by the learned potential PET-MAD, with every mass set to 25 u, under restraints that keep the channel whole, its back bonds free of anions, the anions apart and the film unpolarised. Then r²SCAN relaxed it for up to about eight steps at one k-point, with the channel's inner planes held, and lined up the two sides by the potentials at their atoms. The insulator's edges are medians over 6 cells of the glass alone, which PET-MAD quenched and r²SCAN relaxed. They are from PBE0 with 1/ε∞ of exact exchange, in one snapshot of PET-MAD's zero-point and 300 K vibrations. The channel's edges are HSE06's at r²SCAN's lattice, with the valence edge raised as spin–orbit coupling raises r²SCAN's. The code is our DFT code, but for the channel's lattice and spin–orbit shift and the glass's ε∞, which are VASP's.", "check_against_measurements": {"summary": "This method failed its check, against internal photoemission from one group on 12 channels and photoemission from seven groups on silicon. Between channels, a change in the insulator's conduction edge over the channel's valence edge was 0.68 eV off (root mean square), where 0.5 was allowed and predicting no change gives 0.70. A change of insulator was 0.69 eV off for electrons, against 0.64, and 0.87 for holes, against 0.92. Without silica, both were about twice as far off as predicting no change. Against internal photoemission, the conduction edges of insulators other than silica lay 0.5 eV too low on silicon, on average, and 0.5 eV too high on germanium. Barriers for holes were 0.7 eV too high on average, and Al₂O₃'s and HfO₂'s on silicon 0.9 to 2.3 eV too high. Nine of the alloy channels weren't compared, SiGe among them. The channel's gap, which the barrier for electrons subtracts, is unchecked, as are the density, the permittivity and the bonds.", "properties": {}}, "caveats": ["The potential feels no long-range field, and it sets where the ions near the interface end up, and so the interface's dipole. Melting eight pairs again in r²SCAN moved their mean barriers by up to 0.7 eV, and the standard errors leave that out.", "A stack has a gap if r²SCAN gives it over 0.3 eV at its one k-point. The others are averaged in, and the mean is unsound if they are the majority.", "By our own rule, a cell is partly crystallised if its cations' strongest Bragg peak is over half a perfect crystal's. Glassy ones have 0.15 to 0.4 of it, and some lie between.", "The hybrid's gaps of these glasses can miss those of real films by about 2 eV either way. Silica's is 9.9 eV against a measured 8.9 (Afanas'ev and Stesmans, 2000)."], "this_stack": {"electron_barrier_ev": 2.988, "hole_barrier_ev": 2.171, "r2scan_gap_at_one_k_point_ev": 1.192}, "mean_of_all_stacks": {"electron_barrier_ev": 3.283, "hole_barrier_ev": 1.877, "percent_with_a_gap": 70.0}, "partly_crystallised": false, "strongest_bragg_peak_of_the_cations": 0.148, "mean_atom_of_the_channel_faces": {"bonds_to_insulator_anions": 2.125, "bonds_to_insulator_cations": 0.25, "bonds_along_the_face": 0.125, "share_with_under_four_bonds": 0.125}, "largest_force_left_ev_angstrom": 0.143, "quench_ps": 13.8, "structure_from_learned_potential": {"lattice_angstrom": [[11.81, 0.0, 0.0], [0.0, 11.81, 0.0], [0.0, 0.0, 33.667]], "sites_fractional": [["In", 0.9827, 0.0035, 0.4154], ["In", 0.3125, 0.2593, 0.432], ["In", 0.9588, 0.4395, 0.4332], ["In", 0.2693, 0.7803, 0.4387], ["In", 0.5589, 0.9897, 0.4474], ["In", 0.7562, 0.2772, 0.4281], ["In", 0.4648, 0.4886, 0.4696], ["In", 0.8096, 0.7503, 0.4456], ["P", 0.1447, 0.3687, 0.3969], ["P", 0.4114, 0.1101, 0.3908], ["P", 0.1329, 0.8776, 0.3904], ["P", 0.3816, 0.6205, 0.4072], ["P", 0.6105, 0.4048, 0.3973], ["P", 0.8627, 0.1418, 0.3826], ["P", 0.6503, 0.8572, 0.399], ["P", 0.882, 0.6127, 0.3927], ["In", 0.0146, 0.2612, 0.3483], ["In", 0.2635, 0.0128, 0.3498], ["In", 0.9996, 0.7453, 0.3502], ["In", 0.2555, 0.5054, 0.3533], ["In", 0.5116, 0.2601, 0.3515], ["In", 0.7401, 0.9929, 0.3488], ["In", 0.5041, 0.7471, 0.3553], ["In", 0.7456, 0.5011, 0.3505], ["P", 0.125, 0.125, 0.3069], ["P", 0.375, 0.375, 0.3069], ["P", 0.125, 0.625, 0.3069], ["P", 0.375, 0.875, 0.3069], ["P", 0.625, 0.125, 0.3069], ["P", 0.875, 0.375, 0.3069], ["P", 0.625, 0.625, 0.3069], ["P", 0.875, 0.875, 0.3069], ["In", 0.0, 0.0, 0.2631], ["In", 0.25, 0.25, 0.2631], ["In", 0.0, 0.5, 0.2631], ["In", 0.25, 0.75, 0.2631], ["In", 0.5, 0.0, 0.2631], ["In", 0.75, 0.25, 0.2631], ["In", 0.5, 0.5, 0.2631], ["In", 0.75, 0.75, 0.2631], ["P", 0.125, 0.375, 0.2192], ["P", 0.375, 0.125, 0.2192], ["P", 0.125, 0.875, 0.2192], ["P", 0.375, 0.625, 0.2192], ["P", 0.625, 0.375, 0.2192], ["P", 0.875, 0.125, 0.2192], ["P", 0.625, 0.875, 0.2192], ["P", 0.875, 0.625, 0.2192], ["In", 0.0, 0.25, 0.1754], ["In", 0.25, 0.0, 0.1754], ["In", 0.0, 0.75, 0.1754], ["In", 0.25, 0.5, 0.1754], ["In", 0.5, 0.25, 0.1754], ["In", 0.75, 0.0, 0.1754], ["In", 0.5, 0.75, 0.1754], ["In", 0.75, 0.5, 0.1754], ["P", 0.125, 0.125, 0.1315], ["P", 0.375, 0.375, 0.1315], ["P", 0.125, 0.625, 0.1315], ["P", 0.375, 0.875, 0.1315], ["P", 0.625, 0.125, 0.1315], ["P", 0.875, 0.375, 0.1315], ["P", 0.625, 0.625, 0.1315], ["P", 0.875, 0.875, 0.1315], ["In", 0.0066, 0.9933, 0.0896], ["In", 0.2568, 0.2472, 0.0874], ["In", 0.9943, 0.5057, 0.0886], ["In", 0.2525, 0.7455, 0.0867], ["In", 0.4939, 0.0074, 0.0894], ["In", 0.7486, 0.2549, 0.0888], ["In", 0.5044, 0.4962, 0.0879], ["In", 0.7469, 0.7494, 0.0887], ["P", 0.1224, 0.3791, 0.046], ["P", 0.3867, 0.1302, 0.041], ["P", 0.1261, 0.8756, 0.0429], ["P", 0.3898, 0.6268, 0.0442], ["P", 0.6325, 0.375, 0.0416], ["P", 0.8853, 0.1295, 0.0473], ["P", 0.6094, 0.8723, 0.0467], ["P", 0.8743, 0.6336, 0.0444], ["In", 0.0435, 0.213, 0.0081], ["In", 0.2642, 0.986, 0.9981], ["In", 0.9965, 0.7593, 0.9988], ["In", 0.2626, 0.4949, 0.0073], ["In", 0.5294, 0.2406, 0.9933], ["In", 0.7499, 0.9987, 0.0152], ["In", 0.4733, 0.7945, 0.9952], ["In", 0.7564, 0.5072, 0.9999], ["O", 0.0635, 0.4665, 0.9126], ["O", 0.2482, 0.1172, 0.464], ["O", 0.8906, 0.4707, 0.9627], ["N", 0.1723, 0.0102, 0.6], ["O", 0.3156, 0.6226, 0.8013], ["Zr", 0.7706, 0.2147, 0.7086], ["Si", 0.7483, 0.5005, 0.7844], ["O", 0.6888, 0.934, 0.9372], ["N", 0.2536, 0.6834, 0.6512], ["Si", 0.1918, 0.5647, 0.6293], ["Si", 0.5356, 0.207, 0.4867], ["Si", 0.9228, 0.9957, 0.4967], ["O", 0.0744, 0.3724, 0.7832], ["O", 0.5793, 0.3724, 0.647], ["O", 0.7585, 0.5877, 0.8211], ["N", 0.4826, 0.0692, 0.75], ["N", 0.4073, 0.3336, 0.7015], ["Si", 0.6082, 0.6492, 0.9311], ["Zr", 0.4158, 0.9184, 0.7226], ["O", 0.9858, 0.4172, 0.7096], ["Si", 0.0883, 0.1786, 0.8869], ["Si", 0.628, 0.6991, 0.7637], ["O", 0.6454, 0.9348, 0.503], ["Si", 0.7476, 0.8749, 0.8086], ["N", 0.39, 0.9518, 0.5869], ["O", 0.1895, 0.2566, 0.9079], ["O", 0.2573, 0.4457, 0.5195], ["O", 0.4104, 0.9676, 0.9582], ["Si", 0.126, 0.4207, 0.5098], ["O", 0.6498, 0.1099, 0.9778], ["O", 0.2511, 0.5492, 0.5851], ["Si", 0.2847, 0.0507, 0.5739], ["O", 0.2815, 0.3579, 0.9621], ["Si", 0.0461, 0.9674, 0.6191], ["N", 0.2466, 0.01, 0.5264], ["Zr", 0.2255, 0.4454, 0.9082], ["Zr", 0.5508, 0.9852, 0.5549], ["O", 0.8125, 0.8583, 0.5505], ["O", 0.7681, 0.1245, 0.9104], ["N", 0.2416, 0.4723, 0.6665], ["N", 0.4525, 0.5856, 0.6892], ["Si", 0.5457, 0.4895, 0.5623], ["N", 0.8815, 0.927, 0.8064], ["O", 0.3662, 0.9129, 0.4619], ["Zr", 0.5445, 0.4297, 0.7007], ["N", 0.1742, 0.1381, 0.9779], ["N", 0.2082, 0.2344, 0.7044], ["O", 0.5037, 0.193, 0.6089], ["O", 0.0476, 0.9988, 0.6658], ["O", 0.5918, 0.8213, 0.5593], ["O", 0.0249, 0.7566, 0.8604], ["O", 0.5542, 0.7581, 0.7283], ["O", 0.7195, 0.718, 0.4968], ["O", 0.0341, 0.9515, 0.5205], ["Zr", 0.0667, 0.13, 0.7028], ["O", 0.7302, 0.7877, 0.7706], ["O", 0.6454, 0.9715, 0.8051], ["O", 0.7856, 0.51, 0.6485], ["Zr", 0.0448, 0.8498, 0.8131], ["O", 0.0259, 0.0697, 0.7571], ["O", 0.2311, 0.3962, 0.841], ["O", 0.2993, 0.2812, 0.6309], ["Si", 0.3929, 0.27, 0.5967], ["Zr", 0.9401, 0.4452, 0.6532], ["O", 0.3397, 0.5484, 0.8831], ["N", 0.4321, 0.3984, 0.5775], ["O", 0.3266, 0.182, 0.5664], ["Si", 0.5241, 0.7071, 0.6824], ["O", 0.622, 0.2214, 0.5255], ["O", 0.8725, 0.8327, 0.9078], ["O", 0.7152, 0.7947, 0.8473], ["O", 0.6937, 0.3555, 0.718], ["N", 0.4836, 0.713, 0.9407], ["O", 0.0829, 0.5306, 0.4827], ["Si", 0.6009, 0.0814, 0.7791], ["N", 0.3225, 0.8476, 0.5766], ["Zr", 0.1636, 0.8527, 0.5502], ["Si", 0.3071, 0.5916, 0.6871], ["O", 0.0369, 0.419, 0.5462], ["O", 0.3414, 0.024, 0.8823], ["Zr", 0.6345, 0.4154, 0.9024], ["Si", 0.6935, 0.8198, 0.5264], ["O", 0.779, 0.3373, 0.889], ["O", 0.0881, 0.22, 0.8412], ["O", 0.3773, 0.1744, 0.9394], ["N", 0.4674, 0.0791, 0.4987], ["O", 0.5691, 0.3135, 0.9399], ["O", 0.1247, 0.3014, 0.4871], ["Si", 0.2587, 0.7053, 0.7677], ["Zr", 0.3106, 0.7166, 0.9305], ["O", 0.5274, 0.3841, 0.8537], ["O", 0.8423, 0.0603, 0.5281], ["N", 0.4447, 0.3121, 0.4729], ["O", 0.945, 0.3335, 0.6098], ["Si", 0.9621, 0.5439, 0.9316], ["N", 0.6205, 0.6011, 0.8843], ["O", 0.3371, 0.8163, 0.7594], ["O", 0.8762, 0.4783, 0.7716], ["Si", 0.0683, 0.6692, 0.4934], ["O", 0.92, 0.0022, 0.6008], ["Zr", 0.9686, 0.6922, 0.5942], ["Si", 0.2196, 0.9593, 0.8763], ["Si", 0.2543, 0.2253, 0.951], ["O", 0.8705, 0.9234, 0.4602], ["O", 0.0359, 0.1999, 0.554], ["N", 0.0448, 0.5654, 0.6266], ["Si", 0.5611, 0.3285, 0.8093], ["N", 0.0156, 0.6798, 0.944], ["Si", 0.6158, 0.2495, 0.6302], ["Zr", 0.3648, 0.226, 0.7468], ["O", 0.5863, 0.1919, 0.809], ["O", 0.1738, 0.942, 0.8316], ["O", 0.2405, 0.5704, 0.9518], ["O", 0.8032, 0.6821, 0.604], ["N", 0.4478, 0.3707, 0.7822], ["N", 0.0697, 0.8258, 0.6075], ["Si", 0.1605, 0.3042, 0.8122], ["O", 0.6928, 0.0254, 0.584], ["O", 0.0433, 0.688, 0.5408], ["O", 0.6709, 0.5713, 0.7501], ["Si", 0.2809, 0.3314, 0.6758], ["O", 0.5473, 0.0748, 0.9062], ["Si", 0.708, 0.6074, 0.6264], ["Si", 0.7082, 0.3057, 0.5491], ["O", 0.6073, 0.5632, 0.597], ["Si", 0.9613, 0.3816, 0.7552], ["Si", 0.4191, 0.052, 0.9207], ["O", 0.2924, 0.7982, 0.982], ["Si", 0.3357, 0.028, 0.4866], ["O", 0.2336, 0.8397, 0.899], ["O", 0.6434, 0.683, 0.6603], ["O", 0.6822, 0.3884, 0.7987], ["O", 0.1235, 0.0482, 0.8944], ["O", 0.1313, 0.7467, 0.7789], ["O", 0.4513, 0.8186, 0.6687], ["Zr", 0.2819, 0.8546, 0.6371], ["Zr", 0.8867, 0.1002, 0.7891], ["O", 0.9678, 0.2113, 0.9065], ["Zr", 0.3765, 0.488, 0.8258], ["O", 0.7157, 0.7224, 0.9504], ["O", 0.9876, 0.0987, 0.4707], ["O", 0.5651, 0.6773, 0.8068], ["O", 0.2517, 0.623, 0.7296], ["O", 0.2973, 0.9629, 0.6878], ["Zr", 0.1172, 0.135, 0.5081], ["Si", 0.8411, 0.2163, 0.8855], ["O", 0.8564, 0.1727, 0.8407], ["Si", 0.954, 0.7242, 0.8995], ["O", 0.6522, 0.4291, 0.5398], ["O", 0.7068, 0.273, 0.5952], ["O", 0.9768, 0.7173, 0.4646], ["O", 0.1879, 0.7418, 0.4928], ["O", 0.2504, 0.2268, 0.79], ["Si", 0.341, 0.4933, 0.5539], ["Si", 0.9621, 0.3117, 0.5632], ["O", 0.6697, 0.1695, 0.6637], ["O", 0.894, 0.2611, 0.7587], ["O", 0.6327, 0.5274, 0.9547], ["O", 0.9237, 0.2026, 0.6839], ["Si", 0.8179, 0.989, 0.5692], ["O", 0.8533, 0.8754, 0.9841], ["O", 0.842, 0.3093, 0.538], ["Si", 0.7841, 0.8391, 0.9439], ["N", 0.4546, 0.5595, 0.5298], ["Si", 0.6638, 0.666, 0.8433], ["Si", 0.6624, 0.0674, 0.9315], ["O", 0.7283, 0.105, 0.7554], ["O", 0.6293, 0.1648, 0.4526], ["O", 0.8909, 0.6001, 0.8936]]}, "structure_after_r2scan": {"lattice_angstrom": [[11.81, 0.0, 0.0], [0.0, 11.81, 0.0], [0.0, 0.0, 33.667]], "sites_fractional": [["In", 0.9846, 0.0034, 0.4162], ["In", 0.292, 0.2538, 0.4366], ["In", 0.9527, 0.4415, 0.434], ["In", 0.2609, 0.7701, 0.4381], ["In", 0.5535, 0.9898, 0.4449], ["In", 0.7552, 0.2782, 0.4306], ["In", 0.4554, 0.4845, 0.4721], ["In", 0.7996, 0.7435, 0.4461], ["P", 0.137, 0.3672, 0.3974], ["P", 0.4044, 0.115, 0.392], ["P", 0.1305, 0.875, 0.3899], ["P", 0.3788, 0.6144, 0.4074], ["P", 0.6089, 0.4035, 0.3975], ["P", 0.8595, 0.1393, 0.3841], ["P", 0.6478, 0.8557, 0.398], ["P", 0.8794, 0.6133, 0.3925], ["In", 0.0102, 0.2572, 0.3491], ["In", 0.2625, 0.0114, 0.3507], ["In", 0.9978, 0.7442, 0.3502], ["In", 0.2526, 0.5019, 0.3543], ["In", 0.5094, 0.2595, 0.3527], ["In", 0.7393, 0.9916, 0.3491], ["In", 0.5017, 0.7453, 0.3561], ["In", 0.7441, 0.499, 0.3508], ["P", 0.125, 0.125, 0.3069], ["P", 0.375, 0.375, 0.3069], ["P", 0.125, 0.625, 0.3069], ["P", 0.375, 0.875, 0.3069], ["P", 0.625, 0.125, 0.3069], ["P", 0.875, 0.375, 0.3069], ["P", 0.625, 0.625, 0.3069], ["P", 0.875, 0.875, 0.3069], ["In", 0.0, 0.0, 0.2631], ["In", 0.25, 0.25, 0.2631], ["In", 0.0, 0.5, 0.2631], ["In", 0.25, 0.75, 0.2631], ["In", 0.5, 0.0, 0.2631], ["In", 0.75, 0.25, 0.2631], ["In", 0.5, 0.5, 0.2631], ["In", 0.75, 0.75, 0.2631], ["P", 0.125, 0.375, 0.2192], ["P", 0.375, 0.125, 0.2192], ["P", 0.125, 0.875, 0.2192], ["P", 0.375, 0.625, 0.2192], ["P", 0.625, 0.375, 0.2192], ["P", 0.875, 0.125, 0.2192], ["P", 0.625, 0.875, 0.2192], ["P", 0.875, 0.625, 0.2192], ["In", 0.0, 0.25, 0.1754], ["In", 0.25, 0.0, 0.1754], ["In", 0.0, 0.75, 0.1754], ["In", 0.25, 0.5, 0.1754], ["In", 0.5, 0.25, 0.1754], ["In", 0.75, 0.0, 0.1754], ["In", 0.5, 0.75, 0.1754], ["In", 0.75, 0.5, 0.1754], ["P", 0.125, 0.125, 0.1315], ["P", 0.375, 0.375, 0.1315], ["P", 0.125, 0.625, 0.1315], ["P", 0.375, 0.875, 0.1315], ["P", 0.625, 0.125, 0.1315], ["P", 0.875, 0.375, 0.1315], ["P", 0.625, 0.625, 0.1315], ["P", 0.875, 0.875, 0.1315], ["In", 0.9992, 0.9994, 0.0891], ["In", 0.2523, 0.2522, 0.0863], ["In", 0.991, 0.5089, 0.0884], ["In", 0.244, 0.7534, 0.0868], ["In", 0.4915, 0.0098, 0.0893], ["In", 0.7455, 0.2569, 0.0888], ["In", 0.5074, 0.492, 0.0885], ["In", 0.7461, 0.7521, 0.0891], ["P", 0.1201, 0.3888, 0.0441], ["P", 0.3835, 0.1328, 0.0398], ["P", 0.1164, 0.8816, 0.042], ["P", 0.3774, 0.6171, 0.048], ["P", 0.6318, 0.3761, 0.04], ["P", 0.8754, 0.132, 0.0456], ["P", 0.6096, 0.8746, 0.0473], ["P", 0.8685, 0.6352, 0.0433], ["In", 0.0302, 0.226, 0.0076], ["In", 0.256, 0.9972, 0.9987], ["In", 0.9834, 0.7662, 0.9978], ["In", 0.2528, 0.5087, 0.0011], ["In", 0.5204, 0.2462, 0.9924], ["In", 0.7395, 0.0041, 0.0116], ["In", 0.4756, 0.7619, 0.0048], ["In", 0.7537, 0.5094, 0.997], ["O", 0.0638, 0.4798, 0.9113], ["O", 0.2324, 0.0999, 0.4626], ["O", 0.8919, 0.4738, 0.9618], ["N", 0.1407, 0.0199, 0.5837], ["O", 0.302, 0.6226, 0.8061], ["Zr", 0.7641, 0.2182, 0.7074], ["Si", 0.7451, 0.4986, 0.7862], ["O", 0.675, 0.9345, 0.9342], ["N", 0.2407, 0.666, 0.6563], ["Si", 0.1815, 0.5503, 0.6321], ["Si", 0.5236, 0.2018, 0.4864], ["Si", 0.9175, 0.9833, 0.4954], ["O", 0.0706, 0.3732, 0.7823], ["O", 0.5684, 0.3717, 0.6529], ["O", 0.7483, 0.5871, 0.8228], ["N", 0.4725, 0.0585, 0.747], ["N", 0.3956, 0.311, 0.6993], ["Si", 0.5998, 0.6531, 0.9313], ["Zr", 0.4089, 0.902, 0.7211], ["O", 0.9822, 0.4267, 0.7111], ["Si", 0.0692, 0.1869, 0.8864], ["Si", 0.6233, 0.6936, 0.7634], ["O", 0.6305, 0.9261, 0.501], ["Si", 0.7353, 0.8742, 0.808], ["N", 0.3791, 0.9449, 0.5894], ["O", 0.1689, 0.2652, 0.9081], ["O", 0.2457, 0.438, 0.5235], ["O", 0.365, 0.9594, 0.9474], ["Si", 0.1196, 0.407, 0.5096], ["O", 0.6332, 0.1101, 0.9746], ["O", 0.2454, 0.5428, 0.5888], ["Si", 0.2777, 0.0387, 0.5711], ["O", 0.2735, 0.3657, 0.9597], ["Si", 0.0384, 0.9662, 0.6141], ["N", 0.2519, 0.988, 0.5237], ["Zr", 0.2265, 0.4529, 0.9058], ["Zr", 0.5351, 0.9773, 0.5533], ["O", 0.7901, 0.8383, 0.5488], ["O", 0.745, 0.1267, 0.9061], ["N", 0.2306, 0.4565, 0.6686], ["N", 0.4391, 0.5709, 0.6941], ["Si", 0.5362, 0.481, 0.5625], ["N", 0.8673, 0.9296, 0.8062], ["O", 0.3633, 0.9031, 0.4568], ["Zr", 0.5252, 0.4167, 0.7084], ["N", 0.1627, 0.1491, 0.9792], ["N", 0.1981, 0.2216, 0.705], ["O", 0.4901, 0.1901, 0.6139], ["O", 0.0442, 0.0173, 0.6587], ["O", 0.5686, 0.8125, 0.5564], ["O", 0.0151, 0.76, 0.8584], ["O", 0.5483, 0.7482, 0.7277], ["O", 0.6926, 0.7067, 0.4932], ["O", 0.0268, 0.9326, 0.5184], ["Zr", 0.0485, 0.1372, 0.7001], ["O", 0.7229, 0.7849, 0.7704], ["O", 0.6327, 0.9687, 0.803], ["O", 0.7806, 0.4915, 0.6499], ["Zr", 0.0301, 0.8483, 0.8102], ["O", 0.0035, 0.0631, 0.7518], ["O", 0.2203, 0.3984, 0.8403], ["O", 0.2791, 0.2699, 0.6289], ["Si", 0.3811, 0.2605, 0.5971], ["Zr", 0.9325, 0.4236, 0.6537], ["O", 0.3651, 0.5131, 0.8804], ["N", 0.4233, 0.3894, 0.5789], ["O", 0.3238, 0.17, 0.5652], ["Si", 0.5139, 0.688, 0.6835], ["O", 0.6017, 0.2085, 0.5277], ["O", 0.8622, 0.8381, 0.905], ["O", 0.7001, 0.796, 0.8467], ["O", 0.6819, 0.3484, 0.7217], ["N", 0.4798, 0.721, 0.9443], ["O", 0.0834, 0.5201, 0.4822], ["Si", 0.5907, 0.0758, 0.7755], ["N", 0.3112, 0.843, 0.5803], ["Zr", 0.1577, 0.8424, 0.5493], ["Si", 0.2938, 0.5733, 0.6914], ["O", 0.0177, 0.4085, 0.5415], ["O", 0.3181, 0.0372, 0.875], ["Zr", 0.6097, 0.4187, 0.9], ["Si", 0.6712, 0.8077, 0.5237], ["O", 0.7558, 0.3416, 0.8886], ["O", 0.0752, 0.2229, 0.8402], ["O", 0.3576, 0.1755, 0.9366], ["N", 0.4572, 0.0724, 0.4947], ["O", 0.5449, 0.3184, 0.9382], ["O", 0.1324, 0.2851, 0.4887], ["Si", 0.2467, 0.6941, 0.7694], ["Zr", 0.3095, 0.7591, 0.9371], ["O", 0.5179, 0.3744, 0.8487], ["O", 0.8323, 0.0398, 0.5269], ["N", 0.4326, 0.3083, 0.4736], ["O", 0.9269, 0.3294, 0.6054], ["Si", 0.9589, 0.5506, 0.9302], ["N", 0.6051, 0.6052, 0.8843], ["O", 0.3279, 0.8005, 0.7576], ["O", 0.8741, 0.4776, 0.7751], ["Si", 0.0591, 0.6555, 0.4965], ["O", 0.905, 0.974, 0.5987], ["Zr", 0.9674, 0.6866, 0.5986], ["Si", 0.1967, 0.9684, 0.874], ["Si", 0.2388, 0.2329, 0.9499], ["O", 0.8684, 0.9135, 0.4577], ["O", 0.0111, 0.1908, 0.5509], ["N", 0.0361, 0.5529, 0.6277], ["Si", 0.5595, 0.3249, 0.8049], ["N", 0.006, 0.6882, 0.943], ["Si", 0.6022, 0.2537, 0.6324], ["Zr", 0.354, 0.2118, 0.7454], ["O", 0.5749, 0.1876, 0.8043], ["O", 0.1498, 0.9494, 0.8295], ["O", 0.2497, 0.5913, 0.9458], ["O", 0.8015, 0.671, 0.6088], ["N", 0.4548, 0.3724, 0.7745], ["N", 0.0774, 0.8227, 0.6109], ["Si", 0.1522, 0.3052, 0.8121], ["O", 0.6793, 0.0121, 0.582], ["O", 0.0457, 0.676, 0.5449], ["O", 0.6697, 0.5669, 0.7511], ["Si", 0.2693, 0.316, 0.6747], ["O", 0.5249, 0.0706, 0.9043], ["Si", 0.7048, 0.5898, 0.628], ["Si", 0.688, 0.2989, 0.5481], ["O", 0.6102, 0.5471, 0.596], ["Si", 0.9567, 0.3839, 0.7553], ["Si", 0.3923, 0.0561, 0.9149], ["O", 0.2949, 0.8043, 0.9922], ["Si", 0.3287, 0.0149, 0.4824], ["O", 0.2137, 0.852, 0.8985], ["O", 0.6319, 0.6604, 0.6614], ["O", 0.6833, 0.3837, 0.7997], ["O", 0.1028, 0.056, 0.8942], ["O", 0.12, 0.7428, 0.7776], ["O", 0.4409, 0.797, 0.6682], ["Zr", 0.2702, 0.8298, 0.6397], ["Zr", 0.8731, 0.0997, 0.7877], ["O", 0.9464, 0.2187, 0.9046], ["Zr", 0.3703, 0.479, 0.8227], ["O", 0.7121, 0.7233, 0.9486], ["O", 0.9846, 0.0895, 0.4725], ["O", 0.5558, 0.6735, 0.8057], ["O", 0.2397, 0.5991, 0.7347], ["O", 0.2873, 0.9432, 0.6872], ["Zr", 0.113, 0.1148, 0.5133], ["Si", 0.82, 0.2216, 0.8831], ["O", 0.8383, 0.1809, 0.8381], ["Si", 0.9454, 0.7301, 0.8981], ["O", 0.6326, 0.4198, 0.5348], ["O", 0.6844, 0.2826, 0.5952], ["O", 0.9524, 0.6934, 0.4728], ["O", 0.1746, 0.7335, 0.4917], ["O", 0.247, 0.2307, 0.791], ["Si", 0.3314, 0.4862, 0.5567], ["Si", 0.9413, 0.3039, 0.5593], ["O", 0.6673, 0.1708, 0.6628], ["O", 0.8922, 0.2607, 0.7564], ["O", 0.6236, 0.5302, 0.9543], ["O", 0.9172, 0.2331, 0.6787], ["Si", 0.8016, 0.9681, 0.5671], ["O", 0.8425, 0.8824, 0.9811], ["O", 0.8198, 0.2989, 0.5352], ["Si", 0.7737, 0.8433, 0.941], ["N", 0.442, 0.554, 0.5325], ["Si", 0.6512, 0.6665, 0.8431], ["Si", 0.6424, 0.0667, 0.9283], ["O", 0.7196, 0.1023, 0.7529], ["O", 0.624, 0.1675, 0.4534], ["O", 0.8849, 0.6046, 0.8927]]}, "definitions": "The barrier for holes is the channel's valence edge less the insulator's, and that for electrons is the insulator's conduction edge less the channel's. By our own rule, the glass's valence edge passes over one filled level for every 20 anions, which in oxides usually puts it 0.2 to 0.7 eV under the highest, and with nitrogen can put it further. Its conduction edge passes over up to as many empty levels that are spread over fewer than ten atoms.", "run_times": ["r²SCAN and HSE06 on the channel's crystal in our DFT code (8 atoms): 28 s on 16 vCPUs (AMD EPYC).", "melt, quench and vibrations of the glass with PET-MAD, 6 runs (113 atoms): 938 to 1,040 s each on 4 vCPUs (Intel Xeon).", "r²SCAN relaxation of the glass in our DFT code, 6 runs (113 atoms): 189 to 367 s each on 16 vCPUs (AMD EPYC).", "levels of the glass in our DFT code, once with HSE06 and twice with dielectric-dependent PBE0, 6 runs (113 atoms): 261 to 456 s each on 16 vCPUs (AMD EPYC, Intel Xeon).", "melt and quench of the insulator on the channel with PET-MAD, 10 runs (257 atoms): 576 to 1,178 s each on 16 vCPUs (AMD EPYC, Intel Xeon).", "r²SCAN relaxation of the stack in our DFT code, 10 runs (257 atoms): 259 to 619 s each on 16 vCPUs (AMD EPYC, Intel Xeon)."]}